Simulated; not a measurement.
{"formula": "RhPtBi2", "space_group": "P-3m1", "property": "plasma frequency and Fermi velocity", "method": {"name": "r²SCAN", "program": "The DFT code and BoltzTraP2 26.3.1", "known_error": "In our tests on 28 metals, its plasma frequencies missed the measured ones by 13% in the median and were mostly too high, most of all in the magnets Fe and FeSn, at 1.7 and 2.6 times the measured."}, "notes": ["BoltzTraP2 interpolated the bands from 290 irreducible k-points. The sums over the Fermi surface are at 300 K, without spin–orbit coupling. The plasma frequency is Drude's, unscreened. All electrons are taken to have one mean free path λ, which isn't calculated. Correlations that make electrons heavier are left out."], "structure": {"cell": {"a": 4.253, "c": 5.618}, "sites": [["Rh", "1a", 0, 0, 0], ["Pt", "1b", 0, 0, 0.5], ["Bi", "2d", "1/3", "2/3", 0.2413]], "relaxed_in": "r²SCAN", "starting_structure": "a calculated one from the Open Quantum Materials Database"}, "values": {"plasma_frequency_eV": 6.32, "rms_fermi_velocity_1e5_m_per_s": 8.16, "resistivity_times_mean_free_path_1e-16_ohm_m2": 10.4, "lowest_plasma_frequency_eV": 5.71, "highest_plasma_frequency_eV": 6.6, "resistivity_times_mean_free_path_along_best_axis_1e-16_ohm_m2": 9.68, "resistivity_times_mean_free_path_along_worst_axis_1e-16_ohm_m2": 12.3}, "ground_state": {"method": "r²SCAN", "program": "dft", "energy_above_hull_meV_per_atom": 6, "magnetic_order": "none"}, "notes_on_the_results": {"notes": ["The plasma frequency is 6.60 eV in the ab plane and 5.71 along c, with a root mean square of 6.32. On their own k-mesh, these sums have 0.50 states per eV and atom at the Fermi level.", "The resistivity times λ is 9.68 × 10⁻¹⁶ Ω m² in the ab plane and 12.3 along c, with a harmonic mean of 10.4."]}, "run_times": {"this_property": ["r²SCAN single point with band energies, 3 runs (4 atoms, 486 k-points): from 9 s (bands at 101 k-points) to 14 s (bands at 320 k-points) on 4 vCPUs (AMD EPYC), summing to 35 s.", "BoltzTraP2, band interpolation and Boltzmann transport, 2 runs (4 atoms, 4 bands): 14 s (290 irreducible k-points) and 15 s (101 irreducible k-points) on 4 vCPUs.", "Together these used 4.3 vCPU-minutes."]}}